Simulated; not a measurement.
{"formula": "K2Cd2TeSe2", "space_group": "C2/m", "property": "effective masses", "method": {"name": "r²SCAN+rVV10 without spin–orbit coupling or phonons, as the bare bands' conductivity masses, averaged over each edge's carriers at 300 K", "program": "The DFT code and BoltzTraP2 26.3.1", "known_error": "In our tests against HSE06 with spin–orbit coupling, r²SCAN's mean masses were 8% off for the electrons of 12 semiconductors and 13% off for the holes of nine, which were mostly too light."}, "notes": ["A carrier's mass is the harmonic mean over directions.", "The distance to the next band is the least at one k-point, among the states within 0.1 eV of the edge.", "Spin–orbit coupling on its heavy atoms can change the masses markedly.", "Coordinates of k are in the reciprocal axes of the conventional cell.", "The remaining notes are on the crystal's structure and ground state.", "Without spin–orbit coupling, a narrow gap in r²SCAN+rVV10 of a compound of Sb, Te, Hg or Tl can be too wide as well as too narrow."], "structure": {"cell": {"a": 14.344, "b": 4.305, "c": 8.832, "beta": 122.51}, "sites": [["K", "4i", 0.4523, 0, 0.2528], ["Cd", "4i", 0.2029, 0, 0.3204], ["Te", "2a", 0, 0, 0], ["Se", "4i", 0.1662, 0, 0.5973]], "relaxed_in": "r²SCAN+rVV10", "starting_structure": "a calculated one from the Alexandria database"}, "values": {"electron_mass_mₑ": 0.23, "electron_masses_by_direction_mₑ": {"at 18° from the normal to the bc plane": 0.17, "along b": 0.24, "at 18° from c": 0.33}, "electron_density_of_states_mass_mₑ": 0.23, "effective_density_of_conduction_states_at_300_K_per_cm3": 2.7e+18, "conduction_bottom_at": "Γ", "distance_to_the_next_conduction_band_eV": 1.61, "hole_mass_mₑ": 0.82, "hole_masses_by_direction_mₑ": {"along b": 0.29, "at 4° from the normal to the bc plane": 8.4, "at 4° from c": 17}, "hole_density_of_states_mass_mₑ": 2.4, "effective_density_of_valence_states_at_300_K_per_cm3": 9.3e+19, "valence_top_at": "zone-boundary point k = (0, 0, 0.5)", "distance_to_the_next_valence_band_eV": 1.0}, "ground_state": {"method": "r²SCAN+rVV10", "program": "dft", "energy_above_hull_meV_per_atom": 73, "magnetic_order": "none"}, "run_times": {"this_property": ["r²SCAN+rVV10 single point with band energies, 6 runs (7 atoms, 108 k-points): from 9 s (bands at 190 k-points) to 14 s (bands at 320 k-points) on 16 vCPUs (Intel Xeon), summing to 71 s.", "BoltzTraP2, band interpolation and Boltzmann transport (7 atoms, 2 bands, 592 irreducible k-points): 36 s on 4 vCPUs (AMD EPYC).", "Together these used 21 vCPU-minutes."]}}